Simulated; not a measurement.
{"molecule": "WOCl4(C2H4)", "what": "The cross section and rate for the ionisation of tetrachloro(ethylene)oxotungsten by electrons, with its polarisability, in the gas", "formula": "C2H4Cl4OW", "ligands": {"C2H4": "ethylene"}, "about": "Each species is calculated as one molecule in vacuum, in its lowest form found. Molecules are chosen to fill series, and some have never been made.", "series": ["The ions of WOCl4L (L neutral), in the gas"], "method": {"structure": "The lowest form found of the neutral, a singlet, from starts that the learned potential OrbMol-v2 proposed. It was relaxed in ωB97X-D3(BJ), in PySCF.", "cross_section": "The binary-encounter-Bethe (BEB) model of Kim and Rudd (Phys. Rev. A 50, 3954), a formula with no fitted constant, on the binding and kinetic energies of Hartree–Fock orbitals from PySCF 2.15.1. Those are in def2-TZVP. The level with the largest share (98%) of the orbital that ωB97X-D3(BJ)'s ion lacks is moved to ωB97M-V's vertical ionisation energy, as is any that lies above that, and the others keep Hartree–Fock's energies, which are often too deep. The rates depend strongly on those levels, so they're rougher than the peak. It's the total over all the ions that a collision gives, but leaves out excitation followed by autoionisation. Orbitals of like energies are listed together. Atoms beyond Ne have that basis uncontracted, and SBKJC core potentials, after Huo and Kim (Chem. Phys. Lett. 319, 576). Ionisation from those cores is left out.", "on_G₀W₀'s_levels": "The same sum, on ωB97X-D3(BJ)'s orbitals in that basis, with their binding energies from PySCF's G₀W₀ (density-fitted, by analytic continuation), and with no level moved. Each estimates a band of the photoelectron spectrum, without spin–orbit coupling, though beyond about 20 eV a real band often breaks up into satellites. Levels that DFT puts deeper than 40 eV only keep DFT's energies, and are marked so. A level's make-up is Löwdin's, in the free atoms' orbitals.", "dipole_and_polarisability": "ωB97M-V without its VV10 term, in PySCF, with all electrons in x2c-TZVPPall and diffuse functions. The polarisability is the electronic part alone, from the dipole in small static fields."}, "checks_against_measurements": ["On 1 measured peak cross section of a transition metal's compound, BEB on Hartree–Fock's levels is off by 0.30 Å² (2.0%), but that is too few to judge. BEB on G₀W₀'s levels is off by 9.7%.", "The rates, and the cross sections away from the peak, aren't checked.", "On 23 measured first photoelectron bands of transition metals' compounds (mostly closed shells), G₀W₀ is off by a mean of 0.25 eV (2.6%) and at most 0.7 eV, which passes the limit of 5% that was set beforehand. Their deeper levels aren't checked.", "On 16 measured polarisabilities (of hydrides, halides, three metallocenes and OsO4), ωB97M-V is off by a mean of 0.31 Å³ (3.6%), which passes the limit of 6% that was set beforehand, as do its trends. It had no case like this one, so this counts as unchecked."], "vertical_ionisation_energy_eV": {"ωB97M-V": 10.65, "PBE0-D3(BJ)": 10.39, "r²SCAN-D4": 10.06, "B2GP-PLYP-D3(BJ)": 10.61}, "Hartree–Fock_orbitals_[binding_eV,kinetic_eV,electrons]": [[11.2, 28.3, 2, "moved to the ionisation energy"], [11.9, 26.4, 2], [12.8, 25.4, 6], [13.0, 30.1, 4], [14.2, 24.9, 2], [14.6, 26.0, 4], [14.7, 28.7, 2], [15.7, 21.5, 2], [16.5, 27.9, 4], [17.1, 34.6, 2], [17.1, 47.1, 4], [17.8, 60.2, 2], [18.6, 25.3, 2], [22.6, 33.7, 2], [29.4, 39.9, 2], [29.8, 16.0, 6], [30.7, 15.1, 2], [35.9, 82.8, 2], [59.4, 50.2, 6], [99.9, 37.0, 2], [306.6, 435.9, 4], [562.3, 794.7, 2]], "BEB_cross_section_Å²": {"12 eV": 0.172, "15 eV": 1.79, "20 eV": 6.5, "30 eV": 13.6, "50 eV": 19.7, "70 eV": 21.1, "100 eV": 20.7, "200 eV": 16.6, "500 eV": 9.76, "1000 eV": 5.92}, "its_peak": {"eV": 77, "Å²": 21.2}, "BEB_rate_coefficient_for_Maxwellian_electrons_m³_per_s": {"kT = 2 eV": {"value": 2.6e-16, "with_the_methods'_highest_and_lowest_ionisation_energies": [2.6e-16, 2.9e-16]}, "kT = 3 eV": {"value": 2.8e-15, "with_the_methods'_highest_and_lowest_ionisation_energies": [2.8e-15, 3e-15]}, "kT = 5 eV": {"value": 2.2e-14, "with_the_methods'_highest_and_lowest_ionisation_energies": [2.2e-14, 2.3e-14]}, "kT = 10 eV": {"value": 1.3e-13, "with_the_methods'_highest_and_lowest_ionisation_energies": [1.3e-13, 1.3e-13]}}, "on_G₀W₀'s_levels": {"G₀W₀_levels_[binding_eV,kinetic_eV,electrons,make-up]": [[10.9, 29.9, 2, "67% C 2p, 29% Cl 3p"], [11.0, 26.7, 2, "100% Cl 3p"], [11.7, 25.7, 6, "97% Cl 3p"], [11.9, 31.6, 4, "84% Cl 3p"], [13.0, 28.5, 2, "64% Cl 3p, 21% C 2p"], [13.3, 26.6, 4, "90% Cl 3p"], [13.7, 29.4, 2, "48% C 2p, 46% H 1s"], [14.2, 22.3, 2, "66% Cl 3p, 28% W 5d"], [14.8, 29.9, 2, "60% Cl 3p, 30% W 5d"], [14.8, 33.4, 2, "56% Cl 3p, 21% O 2p"], [15.2, 48.6, 6, "47% O 2p, 31% W 5d"], [15.6, 34.9, 2, "67% C 2p, 24% H 1s"], [17.1, 25.7, 2, "63% C 2p, 26% H 1s"], [20.3, 34.5, 2, "35% H 1s, 34% C 2s"], [25.0, 16.1, 6, "93% Cl 3s"], [25.3, 40.8, 2, "64% C 2s, 21% H 1s"], [25.7, 15.1, 2, "77% Cl 3s"], [29.6, 84.1, 2, "79% O 2s"], [53.2, 50.1, 6, "97% W 5p", "DFT's"], [89.0, 37.4, 2, "97% W 5s", "DFT's"], [280.4, 435.4, 4, "99% C 1s", "DFT's"], [525.5, 793.9, 2, "100% O 1s", "DFT's"]], "BEB_cross_section_Å²": {"12 eV": 0.348, "15 eV": 3.06, "20 eV": 9.02, "30 eV": 17.1, "50 eV": 23.6, "70 eV": 24.9, "100 eV": 24.1, "200 eV": 19.0, "500 eV": 11.0, "1000 eV": 6.67}, "its_peak": {"eV": 72, "Å²": 24.9}, "BEB_rate_coefficient_for_Maxwellian_electrons_m³_per_s": {"kT = 2 eV": 4.2e-16, "kT = 3 eV": 4.2e-15, "kT = 5 eV": 3.1e-14, "kT = 10 eV": 1.7e-13}, "agreement": "Its first level, at 10.88 eV, is 2% above ωB97M-V's vertical ionisation energy without its spin–orbit shift. Its peak is 17% above that on Hartree–Fock's levels, and its rate at kT = 3 eV is 52% above theirs."}, "in_ωB97M-V": {"dipole_moment_D": 2.25, "mean_polarisability_Å³": 19.3}, "atoms_in_ωB97X-D3(BJ)_Å": "W 0.000 0.000 0.000; O 1.110 0.995 -0.728; Cl 0.732 -2.078 -0.621; Cl -1.525 -0.105 -1.715; Cl 1.082 -0.295 2.005; Cl -1.377 1.503 1.041; C -2.387 -1.763 0.771; C -1.625 -1.817 1.860; H -2.284 -2.487 -0.029; H -3.155 -1.007 0.654; H -0.873 -2.587 1.988; H -1.743 -1.107 2.671", "run_times": ["ωB97X-D3(BJ) relaxations of a neutral species, with its vibrations, and its single points in four functionals and with spin–orbit coupling, and its ions at that structure, its Hartree–Fock orbitals and its dipole in small fields, in PySCF (12 atoms): 2,333 s on 8 vCPUs (AMD EPYC).", "ωB97X-D3(BJ) single points of a neutral and its cation, with the neutral's Hartree–Fock orbitals and G0W0 levels, in PySCF (12 atoms): 202 s on 8 vCPUs (AMD EPYC)."]}